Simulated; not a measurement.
{"material": "Pd(111) on SiO₂(001) (α-cristobalite structure)", "family": "metal films on oxides and halides", "design": {"metal": "Pd(111)", "substrate": "cristobalite-SiO2(001)"}, "interface": "Pd(111) on SiO₂(001) (α-cristobalite structure)", "metal_structure": "fcc", "model": "A clean film on a clean face, at 0 K. It is strained to a common cell with at least six of its atoms to a layer, and never to a smaller one or a multiple of that, even where the two lattices match, so it usually meets the face at many different sites. The work of adhesion is the work to part them, or twice the metal's surface energy if that is less. The contact angle follows from it by the Young–Dupré equation.", "method": "r²SCAN+rVV10 with PAW at 450 eV, in the DFT code. The learned potential PET-MAD searched for the face's reconstruction and the film's placing, and DFT relaxed the lowest that it found, with the ceramic's lower half held and the film's outer layers rigid. There is no dipole correction. The ceramic's surface energy is that of the lowest reconstruction that PET-MAD found in short searches of the face's smallest cell and of larger ones, by r²SCAN+rVV10, with its own PAW datasets and a smooth cutoff centred on 540 eV. It was relaxed on the slab's top, and the underside's share was taken off, so that the value is for a slab with it on both faces. A longer search might lower it. Each material's crystal, the ceramic's surface energy, the metal's and an insulator's band edges were calculated once beforehand, and aren't among this design's timed runs. The crystals and edges are from the DFT code, and a surface energy whose method isn't given above is from the DFT code.", "check_against_measurements": {"summary": "The work of adhesion was compared with published wetting, mostly read at second hand (Harding 1970, Ogino 1973, Li 1992, Gladkikh 2015, and others). Nearly all is of liquid drops, whose works were divided by 0.78, the median ratio of the liquids' measured tensions to the calculated surface energies. On 46 pairs, changes were 0.73 J/m² off, against 0.84 for predicting none, but changes of substrate alone were no better than predicting none, and Fe, Co and Ni on silica came out about 1 J/m² too low. So the least change is supported only for a change of metal. A single contact angle, fitted to all pairs, does better, at 0.60. Pairs that reacted in the laboratory were left out, though some are allowed here, such as Ti on MgO. The angle was not scored, and the height and the barrier are unchecked. Three pairs that were found later, on Y₂O₃ and BaTiO₃, were missed by 0.4 to 0.6 J/m², and leave those figures nearly as they are. Only 16 of the listed crystals were compared, so the rest are unchecked, as are films of Sb, Bi and compounds.", "properties": {"work of adhesion": {"bar": "missed, with an error in a change of 0.73 J/m² where at most 0.45 was allowed, and 73% of signs right where 80% were needed", "least_change_taken_as_resolved": "0.8 J/m²"}}, "failed": {"a work of adhesion's change between two substrates": "an error in a change of 0.68 J/m², against a bar of 0.45 and 0.60 for predicting no change"}}, "caution": "Some of these results are doubtful; see the notes after them.", "work_of_adhesion_J_per_m2": null, "work_to_part_J_per_m2": null, "work_to_part_before_sides_relax_J_per_m2": null, "work_to_part_by_PET_MAD_J_per_m2": null, "given_back_as_sides_relax_J_per_m2": null, "contact_angle_degrees": null, "metal_surface_energy_J_per_m2": 1.89, "ceramic_surface_energy_mean_of_both_faces_J_per_m2": 0.92, "first_layer_above_highest_ceramic_atom_angstrom": 1.65, "first_layer_to_nearest_ceramic_atom": {"Pd–O": {"least_angstrom": 2.0, "mean_angstrom": 2.55, "film_atoms": 10, "film_atoms_near_the_least": 4, "near_means_within_angstrom": 0.35}, "Pd–Si": {"least_angstrom": 2.26, "mean_angstrom": 2.86, "film_atoms": 10, "film_atoms_near_the_least": 3, "near_means_within_angstrom": 0.35}}, "in_the_top_angstrom_of_a_cell_of_the_bare_face": "2 O and 1 Si, for the reconstruction under the film", "area_angstrom2": 71.9, "film_principal_strains": [0.0677, 0.0274], "angle_as_laid_between_film_shortest_in_plane_bond_and_face_shortest_repeat_degrees": 0.0, "k_mesh": [5, 2, 1], "electron_barrier_with_HSE06_edges_eV": 3.84, "ceramic_HSE06_gap_on_its_mesh_eV": 7.63, "barrier_range_over_the_middle_atoms_eV": 0.3, "barrier_definition": "The bulk's HSE06 conduction edge, lined up on the electrostatic potential at the slab's middle atoms, less the slab's r²SCAN+rVV10 Fermi level. The range is the span of those atoms' line-ups. That span is between single sites of a thin, relaxed slab, and isn't the mean's error. In 173 test designs the innermost atoms alone moved the mean by at most about 0.25 eV.", "bulk_HSE06_and_r2SCAN_edges_seconds_on_16_CPUs": 22, "crystals": ["SiO₂ is indexed in P41212, with a = 4.897 Å, c = 6.746 Å, as DFT relaxed it. It started from the Crystallography Open Database's entry 9009686, which PET-MAD relaxed first."], "structure_relaxed_by_PET_MAD": {"cell_angstrom": [[4.897, 0.0, 0.0], [0.0, 14.691, 0.0], [0.0, 0.0, 31.952]], "elements": ["O", "O", "O", "Si", "Si", "Si", "O", "O", "O", "O", "O", "O", "Si", "Si", "Si", "O", "O", "O", "O", "O", "O", "Si", "Si", "Si", "O", "O", "O", "O", "O", "O", "Si", "Si", "Si", "O", "O", "O", "O", "O", "O", "Si", "Si", "Si", "O", "O", "O", "O", "O", "O", "Si", "Si", "Si", "O", "O", "O", "O", "O", "O", "Si", "Si", "Si", "O", "O", "O", "O", "O", "O", "Si", "Si", "Si", "O", "O", "O", "Pd", "Pd", "Pd", "Pd", "Pd", "Pd", "Pd", "Pd", "Pd", "Pd", "Pd", "Pd", "Pd", "Pd", "Pd", "Pd", "Pd", "Pd", "Pd", "Pd", "Pd", "Pd", "Pd", "Pd", "Pd", "Pd", "Pd", "Pd", "Pd", "Pd", "Pd", "Pd", "Pd", "Pd", "Pd", "Pd", "Pd", "Pd", "Pd", "Pd"], "positions_angstrom": [[1.147, 1.602, 5.5], [1.147, 6.499, 5.5], [1.147, 11.396, 5.5], [1.541, 2.886, 6.191], [1.541, 7.783, 6.191], [1.541, 12.68, 6.191], [3.012, 3.51, 6.319], [3.012, 8.407, 6.319], [3.012, 13.304, 6.319], [0.602, 3.776, 7.143], [0.602, 8.673, 7.143], [0.602, 13.57, 7.143], [3.949, 3.969, 7.555], [3.949, 8.866, 7.555], [3.949, 13.763, 7.555], [3.718, 0.605, 7.981], [3.718, 5.502, 7.981], [3.718, 10.399, 7.981], [3.603, 3.058, 8.854], [3.603, 7.955, 8.854], [3.603, 12.852, 8.854], [3.369, 1.516, 9.265], [3.369, 6.412, 9.265], [3.369, 11.31, 9.265], [1.819, 1.313, 9.672], [1.819, 6.21, 9.672], [1.819, 11.106, 9.672], [4.269, 1.137, 10.552], [4.269, 6.034, 10.552], [4.269, 10.931, 10.552], [0.919, 0.921, 10.955], [0.919, 5.818, 10.955], [0.919, 10.715, 10.955], [1.147, 4.272, 11.356], [1.147, 9.169, 11.356], [1.147, 14.066, 11.356], [1.281, 1.828, 12.243], [1.258, 6.73, 12.246], [1.232, 11.62, 12.252], [1.492, 3.374, 12.652], [1.524, 8.271, 12.656], [1.447, 13.164, 12.668], [3.028, 3.618, 13.073], [3.057, 8.375, 13.157], [2.982, 13.329, 13.12], [0.574, 3.754, 13.925], [0.62, 8.75, 13.9], [0.52, 13.573, 13.929], [3.931, 3.939, 14.365], [3.991, 8.793, 14.412], [3.879, 13.698, 14.406], [3.54, 0.517, 14.859], [3.652, 5.44, 14.892], [3.565, 10.274, 14.878], [3.574, 2.992, 15.613], [3.939, 7.837, 15.718], [3.591, 12.743, 15.675], [3.175, 1.511, 16.071], [4.042, 6.308, 16.198], [3.269, 11.238, 16.137], [1.603, 1.469, 16.455], [3.024, 6.147, 17.458], [1.731, 11.138, 16.624], [4.048, 1.112, 17.391], [5.477, 5.761, 16.73], [4.175, 10.79, 17.411], [0.747, 0.912, 17.723], [1.66, 5.354, 17.865], [0.832, 10.427, 17.772], [1.999, 3.807, 18.186], [1.14, 8.862, 17.921], [1.148, 14.076, 17.984], [8.405, 3.953, 19.882], [5.907, 2.343, 19.573], [8.284, 6.946, 19.886], [5.789, 5.615, 19.993], [8.329, 9.891, 19.908], [5.853, 8.41, 19.896], [8.394, 12.756, 19.932], [5.934, 11.316, 19.897], [8.358, 15.688, 19.878], [5.946, 14.134, 19.989], [5.104, 3.95, 22.008], [7.546, 2.53, 22.028], [5.09, 7.038, 22.089], [7.577, 5.462, 22.074], [5.106, 9.905, 22.088], [7.55, 8.424, 22.059], [5.124, 12.822, 22.106], [7.572, 11.358, 22.094], [5.148, 15.794, 22.017], [7.597, 14.303, 22.083], [6.791, 4.025, 24.206], [4.343, 2.556, 24.206], [6.791, 6.963, 24.206], [4.343, 5.494, 24.206], [6.791, 9.901, 24.206], [4.343, 8.432, 24.206], [6.791, 12.839, 24.206], [4.343, 11.37, 24.206], [6.791, 15.777, 24.206], [4.343, 14.308, 24.206], [8.423, 4.025, 26.452], [5.975, 2.556, 26.452], [8.423, 6.963, 26.452], [5.975, 5.494, 26.452], [8.423, 9.901, 26.452], [5.975, 8.432, 26.452], [8.423, 12.839, 26.452], [5.975, 11.37, 26.452], [8.423, 15.777, 26.452], [5.975, 14.308, 26.452]]}, "structure_relaxed_by_DFT": {"cell_angstrom": [[4.897, 0.0, 0.0], [0.0, 14.691, 0.0], [0.0, 0.0, 31.952]], "elements": ["O", "O", "O", "Si", "Si", "Si", "O", "O", "O", "O", "O", "O", "Si", "Si", "Si", "O", "O", "O", "O", "O", "O", "Si", "Si", "Si", "O", "O", "O", "O", "O", "O", "Si", "Si", "Si", "O", "O", "O", "O", "O", "O", "Si", "Si", "Si", "O", "O", "O", "O", "O", "O", "Si", "Si", "Si", "O", "O", "O", "O", "O", "O", "Si", "Si", "Si", "O", "O", "O", "O", "O", "O", "Si", "Si", "Si", "O", "O", "O", "Pd", "Pd", "Pd", "Pd", "Pd", "Pd", "Pd", "Pd", "Pd", "Pd", "Pd", "Pd", "Pd", "Pd", "Pd", "Pd", "Pd", "Pd", "Pd", "Pd", "Pd", "Pd", "Pd", "Pd", "Pd", "Pd", "Pd", "Pd", "Pd", "Pd", "Pd", "Pd", "Pd", "Pd", "Pd", "Pd", "Pd", "Pd", "Pd", "Pd"], "positions_angstrom": [[1.147, 1.602, 5.5], [1.147, 6.499, 5.5], [1.147, 11.396, 5.5], [1.541, 2.886, 6.191], [1.541, 7.783, 6.191], [1.541, 12.68, 6.191], [3.012, 3.51, 6.319], [3.012, 8.407, 6.319], [3.012, 13.304, 6.319], [0.602, 3.776, 7.143], [0.602, 8.673, 7.143], [0.602, 13.57, 7.143], [3.949, 3.969, 7.555], [3.949, 8.866, 7.555], [3.949, 13.763, 7.555], [3.718, 0.605, 7.981], [3.718, 5.502, 7.981], [3.718, 10.399, 7.981], [3.603, 3.058, 8.854], [3.603, 7.955, 8.854], [3.603, 12.852, 8.854], [3.369, 1.516, 9.265], [3.369, 6.412, 9.265], [3.369, 11.31, 9.265], [1.819, 1.313, 9.672], [1.819, 6.21, 9.672], [1.819, 11.106, 9.672], [4.269, 1.137, 10.552], [4.269, 6.034, 10.552], [4.269, 10.931, 10.552], [0.919, 0.921, 10.955], [0.919, 5.818, 10.955], [0.919, 10.715, 10.955], [1.147, 4.272, 11.356], [1.147, 9.169, 11.356], [1.147, 14.066, 11.356], [1.28, 1.828, 12.241], [1.26, 6.73, 12.243], [1.236, 11.622, 12.249], [1.502, 3.374, 12.651], [1.533, 8.27, 12.654], [1.454, 13.165, 12.669], [3.046, 3.602, 13.054], [3.074, 8.372, 13.131], [2.994, 13.333, 13.105], [0.591, 3.769, 13.923], [0.635, 8.748, 13.9], [0.529, 13.582, 13.928], [3.941, 3.946, 14.352], [3.998, 8.798, 14.396], [3.883, 13.708, 14.399], [3.54, 0.531, 14.835], [3.645, 5.453, 14.849], [3.572, 10.288, 14.83], [3.582, 3.005, 15.6], [3.922, 7.845, 15.698], [3.586, 12.748, 15.657], [3.169, 1.523, 16.054], [4.035, 6.309, 16.169], [3.264, 11.234, 16.104], [1.597, 1.49, 16.424], [3.011, 6.126, 17.412], [1.724, 11.124, 16.572], [4.045, 1.121, 17.363], [5.472, 5.755, 16.68], [4.176, 10.77, 17.361], [0.748, 0.921, 17.701], [1.634, 5.362, 17.851], [0.837, 10.409, 17.74], [1.976, 3.803, 18.163], [1.128, 8.827, 17.807], [1.125, 14.057, 17.873], [8.428, 3.949, 19.806], [5.912, 2.339, 19.54], [8.267, 6.958, 19.811], [5.782, 5.637, 19.963], [8.31, 9.894, 19.814], [5.834, 8.409, 19.78], [8.401, 12.753, 19.87], [5.925, 11.303, 19.847], [8.353, 15.665, 19.806], [5.973, 14.1, 19.874], [5.115, 3.948, 21.931], [7.548, 2.534, 21.951], [5.075, 7.078, 22.011], [7.59, 5.462, 21.984], [5.09, 9.901, 22.002], [7.53, 8.442, 21.969], [5.134, 12.842, 22.024], [7.574, 11.363, 22.014], [5.157, 15.787, 21.928], [7.595, 14.319, 22.0], [6.802, 4.042, 24.103], [4.354, 2.573, 24.103], [6.802, 6.98, 24.103], [4.354, 5.511, 24.103], [6.802, 9.918, 24.103], [4.354, 8.449, 24.103], [6.802, 12.856, 24.103], [4.354, 11.387, 24.103], [6.802, 15.794, 24.103], [4.354, 14.325, 24.103], [8.434, 4.042, 26.35], [5.986, 2.572, 26.35], [8.434, 6.98, 26.35], [5.986, 5.511, 26.35], [8.434, 9.918, 26.35], [5.986, 8.449, 26.35], [8.434, 12.856, 26.35], [5.986, 11.387, 26.35], [8.434, 15.794, 26.35], [5.986, 14.325, 26.35]]}, "notes_on_the_results": {"warnings": ["The film wasn't laid on the reconstruction whose surface energy is given, but on a costlier one. On the lower one its height, its structure and any barrier could differ a good deal."], "why_null": "Values of work_of_adhesion_J_per_m2, work_to_part_J_per_m2, work_to_part_before_sides_relax_J_per_m2, work_to_part_by_PET_MAD_J_per_m2, given_back_as_sides_relax_J_per_m2 and contact_angle_degrees that aren't known to be sound are left out."}, "run_times": ["search of a film's placings with PET-MAD (112 atoms): 125 s on 16 vCPUs (AMD EPYC).", "r²SCAN+rVV10 relaxation of a slab, 5 runs (40 to 112 atoms): 46 to 606 s each on 16 vCPUs (AMD EPYC, Intel Xeon).", "r²SCAN+rVV10 levels of a slab (112 atoms): 94 s on 16 vCPUs (AMD EPYC)."]}